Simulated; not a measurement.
{"formula": "Sr4O(SeO3)Se2", "space_group": "Pm", "property": "relaxed structure and formation energy", "method": {"name": "r²SCAN", "program": "dft", "known_error": "On oxides and halides in our tests, it missed measured formation enthalpies by 0.07 eV per atom and volumes by 1% on average. Its competing phases and elements may have used any of our builds. Put on one zero, their energies agreed within 0.13 meV per atom in nine of ten, but about one magnetic run in fifty ended in another state."}, "notes": ["A learned potential took the relaxation's first steps, and DFT finished it. No distortion of lower symmetry was looked for, except any that an order of spins or orbitals brings, so the crystal may be unstable against one.", "The hull is built from a list of measured and predicted phases of these elements, in the same method. Most of those were relaxed by a learned potential and then loosely by DFT, which in a few left the potential's cell as it was.", "A label such as Sr1 counts that element's sites, in the structure's order.", "Our list of phases has no other structure of this formula, so none was compared.", "The gap in r²SCAN is typically 20 to 30% too narrow, by our tests."], "structure": {"cell": {"a": 4.202, "b": 9.215, "c": 6.625, "beta": 108.35}, "sites": [["Sr", "1a", 0, 0, 0], ["Sr", "1b", 0.0506, 0.5, 0.0975], ["Sr", "2c", 0.7482, 0.2758, 0.4988], ["O", "1a", 0.8819, 0, 0.5886], ["O", "1b", 0.6701, 0.5, 0.332], ["O", "2c", 0.1809, 0.1422, 0.3557], ["Se", "1a", 0.2561, 0, 0.5379], ["Se", "2c", 0.4516, 0.2586, 0.8931]], "relaxed_in": "r²SCAN", "before_relaxation": {"source": "a calculated one from the Alexandria database", "space_group": "Pm", "cell": {"a": 4.211, "b": 9.243, "c": 6.732, "beta": 107.86}, "sites": [["Sr", "1a", 0, 0, 0], ["Sr", "1b", 0.0468, 0.5, 0.0962], ["Sr", "2c", 0.7452, 0.2771, 0.5], ["O", "1a", 0.8733, 0, 0.59], ["O", "1b", 0.6639, 0.5, 0.3275], ["O", "2c", 0.1747, 0.1443, 0.3526], ["Se", "1a", 0.2525, 0, 0.5362], ["Se", "2c", 0.4468, 0.2583, 0.8868]]}}, "values": {"formation_energy_eV_per_atom": -2.222, "energy_above_hull_meV_per_atom": 116, "cohesive_energy_eV_per_atom": 4.6, "band_gap_eV": 2.87, "gap_is_direct": false, "least_direct_gap_eV": 2.91, "density_g_per_cm3": 4.44, "volume_Å3_per_atom": 22.14, "magnetic_order": "none", "dimensions_of_bonding": 3, "is_polar": true, "nearest_neighbours_Å": {"O–Se": 1.71, "Sr–O": 2.32, "Sr–Se": 3.23}, "neighbours": {"Sr1": "3 O (2 at 2.59 and 1 at 2.61 Å) and 4 Se (2 at 3.23 and 2 at 3.26 Å) [1 more Se at 3.38 Å]", "Sr2": "2 O at 2.56 and 2.58 Å (110° apart) and 4 Se (2 at 3.31 and 2 at 3.33 Å) [distorted SrO₂Se₄ trigonal prism]", "Sr3": "4 O at 2.32 to 2.63 Å and 4 Se at 3.23 to 3.34 Å [1 more Se at 3.81 Å]", "O1 and O3": "1 Se at 1.71 to 1.74 Å and 3 Sr at 2.58 to 2.63 Å", "O2": "4 Sr (2 at 2.32, 1 at 2.56 and 1 at 2.58 Å)", "Se1": "3 O (1 at 1.71 and 2 at 1.74 Å) [SeO₃ trigonal pyramid]", "Se2": "6 Sr at 3.23 to 3.33 Å"}, "shortest_distances_of_other_pairs_Å": {"Sr–Sr": 3.88}, "lowest_mixture_of_other_formulas": [{"formula": "SrSeO3", "space_group": "P2_1/m", "share_of_atoms": 0.455, "formation_energy_eV_per_atom": -2.052, "structure_is_from": "the Materials Project"}, {"formula": "SrSe", "space_group": "Fm-3m", "share_of_atoms": 0.364, "formation_energy_eV_per_atom": -2.376, "structure_is_from": "the Materials Project"}, {"formula": "SrO", "space_group": "Fm-3m", "share_of_atoms": 0.182, "formation_energy_eV_per_atom": -2.976, "structure_is_from": "the Materials Project"}], "energy_above_that_mixture_meV_per_atom": 116}, "notes_on_the_results": {"notes": ["Through its 3 O, Sr1 shares an edge with 1 Se, and corners with 6 Sr (Sr–O–Sr 101 to 123°) and 1 Se. Through its 2 O, Sr2 shares corners with 6 Sr (Sr–O–Sr 105 to 110°). Through its 4 O, Sr3 shares an edge with 1 Se, and corners with 9 Sr (Sr–O–Sr 101 to 150°) and 1 Se. Through its 3 O, Se1 shares edges with 3 Sr, and corners with 3 Sr.", "The formation energy is relative to fcc Sr (ferromagnetic in r²SCAN, unlike the real metal; the moments lower that metal by about 8 meV per Sr atom), O₂ molecules and trigonal Se.", "No moments survive from a start with parallel spins.", "The band gap is indirect, from the zone-boundary point k = (0, 0, 0.5) to Γ. The least direct gap lies at Γ. Here k is in the reciprocal axes of the conventional cell."]}, "run_times": {"relaxation_and_ground_state": ["The learned potential PET-MAD, first guess at the structure, which DFT may not use (11 atoms): 12 s on 4 vCPUs (AMD EPYC).", "r²SCAN single point, 2 runs (11 atoms): 24 s (40 k-points, spin-polarised) and 34 s (162 k-points) on 4 vCPUs (AMD EPYC).", "r²SCAN relaxation (11 atoms, 40 k-points, 6 steps): 30 s on 4 vCPUs (AMD EPYC).", "r²SCAN single point with band energies (11 atoms, 40 k-points, bands at 109 k-points): 15 s on 16 vCPUs (AMD EPYC).", "r²SCAN single point with band energies (11 atoms, 40 k-points, bands at 20 k-points): 18 s on 4 vCPUs (AMD EPYC).", "Together these used 12 vCPU-minutes."]}}